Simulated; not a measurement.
{"formula": "KH2PO4", "space_group": "Fdd2", "property": "dielectric response", "method": {"name": "r²SCAN perturbation theory, at 0 K", "program": "dft"}, "notes": ["Any group that turns in the real crystal, and would add to the static permittivity, is held here in one orientation.", "The indices and the reflectance, at normal incidence, hold well below the gap and above the vibrations, and the polarisability is by Clausius and Mossotti's relation. A single permittivity is a mean over directions, and the single index and the reflectance follow from the mean electronic permittivity. The principal indices are listed lowest first, and the birefringence is their spread.", "Tensors have x along a and y in the plane of a and b, and a Born tensor is that of the atom at its site's listed position, with a row for each direction of the field. An element's sites are numbered in the structure's order.", "The listed frequencies are harmonic, at Γ and transverse, with each degenerate set given once. Stability away from Γ wasn't calculated.", "The static permittivity is for a cell that keeps its shape, so it leaves out any part from a piezoelectric strain.", "The remaining notes are on the crystal's structure and ground state.", "The gap in r²SCAN is typically 20 to 30% too narrow, by our tests."], "caution": "Some of these results are doubtful; see the notes after them.", "structure": {"cell": {"a": 10.597, "b": 10.522, "c": 6.948}, "sites": [["K", "8a", 0, 0, 0], ["H", "16b", 0.0351, 0.184, 0.6171], ["P", "8a", 0, 0, 0.4805], ["O", "16b", 0.034, 0.3851, 0.1184], ["O", "16b", 0.1161, 0.0343, 0.3652]], "relaxed_in": "r²SCAN", "starting_structure": "a measured one from the Crystallography Open Database"}, "values": {"static_permittivity": 5.94, "electronic_permittivity": 2.24, "ionic_permittivity": 3.69, "refractive_index": 1.5, "principal_refractive_indices": [1.472, 1.503, 1.517], "birefringence": 0.045, "reflectance_below_the_gap": 0.04, "electronic_polarisability_Å3_per_formula_unit": 6.77, "static_permittivity_tensor": [[6.38, 0, 0], [0, 6.82, 0], [0, 0, 4.62]], "electronic_permittivity_tensor": [[2.3, 0, 0], [0, 2.26, 0], [0, 0, 2.17]], "born_charges_e": [{"site": "K", "mean": 1.2, "tensor": [[1.14, -0.05, 0], [-0.01, 1.14, 0], [0, 0, 1.32]]}, {"site": "H", "mean": 0.86, "tensor": [[1.15, 0.85, 0.06], [0.85, 1.15, 0.06], [0.3, 0.3, 0.3]]}, {"site": "P", "mean": 3.09, "tensor": [[3.14, 0.53, 0], [-0.32, 3.07, 0], [0, 0, 3.06]]}, {"site": "O1", "mean": -1.48, "tensor": [[-1.32, -0.44, -0.01], [-0.22, -1.89, 0.54], [0.05, 0.6, -1.22]]}, {"site": "O2", "mean": -1.53, "tensor": [[-1.97, 0.05, 0.4], [0.3, -1.36, -0.01], [0.51, -0.03, -1.26]]}], "infrared_active_frequencies_cm-1": [95, 102, 115, 118, 125, 126, 160, 176, 201, 216, 251, 265, 354, 388, 475, 502, 514, 521, 568, 894, 923, 944, 987, 1058, 1065, 1065, 1119, 1129, 1310, 1333, 1339, 2456, 2457, 2460], "permittivity_that_each_adds": [0.03, 0.11, 0.06, 0.07, 0.5, 0.47, 0.4, 0.02, 0.23, 0.24, 0.18, 0.37, 0.06, 0.0, 0.18, 0.04, 0.01, 0.1, 0.01, 0.02, 0.07, 0.0, 0.04, 0.07, 0.02, 0.02, 0.13, 0.0, 0.01, 0.03, 0.01, 0.1, 0.11, 0.01], "other_optical_frequencies_cm-1": [109, 156, 210, 358, 470, 554, 860, 1022, 1084, 1313, 2609], "highest_polar_longitudinal_frequency_cm-1": 2638}, "measured": ["Measured on KH2PO4 (I-42d): electronic permittivity 2.28 (single crystal, at 500 nm, in the basal plane, square of index near 500 nm, not long-wavelength limit).", "Measured on KH2PO4 (I-42d): refractive index 1.5 (at 1064 nm).", "Measured on KH2PO4 (I-42d): refractive index 1.51 (single crystal, n0).", "Measured on KH2PO4 (I-42d): refractive index 1.51 (at 546.1 nm).", "Measured on KH2PO4 (I-42d): size of the birefringence 0.041 (single crystal, at 589 nm, negative uniaxial).", "Measured on KH2PO4 (I-42d): size of the birefringence 0.0418 (at 532 nm).", "Measured on KH2PO4 (I-42d): size of the birefringence 0.042 (single crystal, at 532 nm).", "Measured: static permittivity 4.9 (low-temperature value from linear fit of data 15 mK to 7 K, extrapolated to 0 K)."], "ground_state": {"method": "r²SCAN", "program": "dft", "energy_above_hull_meV_per_atom": 0, "magnetic_order": "none"}, "notes_on_the_results": {"notes": ["Of the 3.69 that the ions add to the mean permittivity, 0.50 comes from the vibration at 125 cm⁻¹ (kinetic energy 73% K and 19% O), 0.47 from that at 126 cm⁻¹ (56% K and 34% O) and 0.40 from that at 160 cm⁻¹ (70% K and 22% O). The lowest vibration that adds 0.1 or more is at 102 cm⁻¹ (75% O and 15% K), and adds 0.11. The polar vibrations' mean frequency, weighted by what each adds and taken over inverse squares, is 175 cm⁻¹.", "The lowest optical vibration's kinetic energy is 90% O, and the highest one's 93% H.", "A proton lies in a short hydrogen bond, which harmonic vibrations describe poorly."], "on_the_method": {"known_error": "In our tests against measurements, in r²SCAN, electronic permittivities of main-group and closed-shell compounds were typically 4% too high (65 crystals), and static ones under 20 were 4% off (85, mostly measured at room temperature), but no tested crystal was molecular or hydrogen-bonded."}}, "run_times": {"this_property": ["r²SCAN DFPT Γ-point phonons, permittivity and Born charges with their ground state (16 atoms, 45 k-points, further k-points of its own for the field's response): 27 s on 16 vCPUs (AMD EPYC)."]}}